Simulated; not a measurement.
{"property": "formation energy and charge levels of a defect in a 2D semiconductor or insulator", "host": "monolayer SnS₂ (1T)", "formula": "SnS2", "defect": "F on a site of S", "symbol": "F_S", "series": ["Atoms on a site of S, in monolayer SnS₂, with what is put in changing", "Monolayers with F on the site of an anion, with the host changing"], "method": "Plane-wave PAW DFT in our DFT code, on a free-standing monolayer that repeats only in its plane, with no symmetry and no vibrations. r²SCAN+rVV10 made 64 rough relaxations in a cell of 36 sites at one k-point, from different sites, remade bonds, random moves and net spins, and from the lowest neutral shapes among 120 relaxations in the learned potential PET-MAD and in another. r²SCAN+rVV10 relaxed the lowest few at each charge in the main cell of 108 sites at Γ, and HSE06, which has no dispersion here, relaxed the lowest few of those, and each charge's shape at the next. r²SCAN+rVV10 also tried HSE06's lowest. rev-vdW-DF2 relaxed only r²SCAN+rVV10's lowest, or failing that HSE06's. Each of these three functionals has its own lattice, which is held. Forces were brought under 0.025 eV/Å. The charges from −2 to +2 were tried. The screened hybrid is a single point on HSE06's structure. It is r²SCAN with a share of exact exchange that follows the sheet's calculated screening, from 13% at short range to 100% at long range. Spin–orbit coupling is only in the values that name it, which are single points with any moment along the normal. Each listed charge's lowest state in the main cell was tested by our DFT code's search for lower electronic states. A charged cell is corrected to a lone defect by our own form of the dielectric-slab correction (after Komsa and others, Phys. Rev. X 4, 031044), with r²SCAN+rVV10's static polarisabilities and the far atoms' potentials.", "lab_check_and_known_error": "This kind missed its lab check for levels, sites and ionisation energies, and passed it for the type of doping. The levels were measured by tunnelling in Mo and W dichalcogenides on substrates, while these sheets are free, and are themselves uncertain by 0.1 to 0.35 eV. With spin–orbit shifts added, HSE06's one-electron levels missed 21 measured depths by 0.30 eV on average (14% of the gap, against a mark of 10%), mostly by being shallower, and ordered 87% of clearly different pairs rightly. Its charge transition levels missed 12 by 0.29 eV (15%), the screened hybrid's by 0.27 (14%), and both ordered only 55% rightly. HSE06 had the measured type of doping in 24 of 26 cases, and the site, shape or spin in 10 of 14, some of them measured on thicker crystals, and two hosts' ionisation energies missed by 3% on average. Before doubtful measurements were set aside those were 25 of 29, 10 of 15 and, for three hosts, 6%. No formation energy was checked against a measurement. In r²SCAN+rVV10, and mostly in Mo and W dichalcogenides, a cell about twice as large moved formation energies and levels by 0.02 eV on average (under 1% of the mean energy or gap), though a shallow carrier's can move by 0.2. In that functional VASP repeated 49 formation energies to 0.02 eV on average (0.7% of their mean size), and 99 levels to under 0.01 eV (0.3% of the gap). In 59 cases from across this kind, a search with three times the starts found an HSE06 state that was over 0.1 eV lower (4% of a typical gap) at 10 of 195 charges, by up to 0.85 eV, though at none in a Mo or W dichalcogenide.", "definitions": "A defect counts as named while its guests stay near their sites and no other atom leaves its own by most of a bond. Other defects of the same atoms, such as swaps, weren't searched in full. Charge transition levels are thermodynamic, between the lowest shapes and spins found at each charge, and include the weakly screened energy of charging a sheet in vacuum. Of the band gaps, only the screened hybrid's and G₀W₀'s have that energy too, so a level just beyond another method's edge (a negative depth) can be inside a free sheet's gap. The screened hybrid's depths can be a few tenths of an eV too large, as its gap is mostly wider than G₀W₀'s and lacks spin–orbit coupling. A substrate or a dielectric would narrow the gap, and make donors and acceptors shallower. A carrier spreads over the cell if its mean weight on the outer half of the atoms is over 60% of that on all. A charge that is only such a carrier isn't counted, and a method that doesn't hold a charge has no value for its levels. A defect that is positive at mid-gap acts as a donor, and one that is negative as an acceptor, while a neutral one may still be a deep trap. There two charges are given where a level lies within 0.1 eV, and a neutral defect's spread carrier counts as given up. The screening length is 2π times the in-plane polarisability. One-electron levels are Kohn–Sham eigenvalues above that method's valence band, aligned by the far atoms with no charge correction. They're among the ten bands on either side of the last filled one, less those that spread over the cell. Without spin or spin–orbit coupling each holds two electrons. HSE06's solid reservoirs have r²SCAN+rVV10's cells, which are scaled to its own minimum unless they hold layers, chains or molecules. In a limit that is rich in one of the host's elements, the monolayer sets the other's, and no further compound is considered. A method in which the monolayer is unstable against its elements has no such limits. Heights count from the bent sheet, and nearest atoms are in Å from the defect's middle, with z along the normal. Moments are Hirshfeld's. A small v is a vacancy.", "notes": ["F_S(0) is counted, in r²SCAN+rVV10 and the runs that start from it, with another shape. There: One F lies 0.62 Å inwards from a site of S, with 3 Sn at 2.37 Å.", "At the charge +2, r²SCAN+rVV10 didn't hold a further hole at the defect.", "At the charge -2, r²SCAN+rVV10 didn't hold a further electron at the defect.", "In HSE06 the charge -1 is stable over less than 0.15 eV, which is within the method's error."], "host_values": {"lattice_constants_Å": {"HSE06": [3.66], "r²SCAN+rVV10": [3.655], "rev-vdW-DF2": [3.683]}, "bonds_in_HSE06_Å": {"Sn–S": [2.56]}, "band_gap_eV": {"HSE06": 2.52, "screened hybrid": 3.58, "r²SCAN+rVV10": 1.95, "rev-vdW-DF2": 1.48, "r²SCAN+rVV10 with spin–orbit coupling": 1.96, "G₀W₀ from r²SCAN, on HSE06's structure": 3.38}, "valence_band_from_the_vacuum_eV": {"HSE06": -7.44, "screened hybrid": -8.03, "r²SCAN+rVV10": -7.11, "rev-vdW-DF2": -6.95, "r²SCAN+rVV10 with spin–orbit coupling": -7.11}, "static_screening_length_in_r²SCAN+rVV10_Å": 46.2, "carriers_trapped_by_the_perfect_sheet": {"about": "In the same cells and methods, the sheet with no defect was searched for a pair of holes or of electrons that traps itself, from joined atoms and broken bonds, and in HSE06 for a single carrier, from a few distortions. A positive depth means that they are lower trapped than in the band, and a negative one that the state is metastable. No barrier to trapping was calculated, and none of this was checked against a measurement.", "states": [{"carriers": "two holes", "structure_in_HSE06": "Of the host's atoms, these have drawn together: S–S from 3.66 to 2.11 Å. Of the host's atoms, these have drawn apart: S–Sn from 2.56 to 3.73 Å and S–Sn from 2.56 to 3.74 Å. The sheet bends by 0.2 Å across the cell.", "transition": "(+2/0)", "above_the_valence_band_eV": {"HSE06": 0.08, "screened hybrid": 0.51, "r²SCAN+rVV10": -0.37}}]}, "formation_energy_eV_per_formula_unit": {"HSE06": -1.36, "r²SCAN+rVV10": -1.38, "rev-vdW-DF2": -1.11}}, "formation_energy_when_neutral_eV": {"caution": "Some of these results are doubtful; see the notes after them.", "from F₂ gas and α-S": {"HSE06": -1.71, "r²SCAN+rVV10": -2.02, "rev-vdW-DF2": -2.2}, "on the two limits": "They are lower bounds, since a guest's own compounds with the host's elements may form first, which can raise them by several eV.", "Sn-rich, with F from F₂ gas": {"HSE06": -2.39, "r²SCAN+rVV10": -2.71, "rev-vdW-DF2": -2.76}, "S-rich, with F from F₂ gas": {"HSE06": -1.71, "r²SCAN+rVV10": -2.02, "rev-vdW-DF2": -2.2}, "notes_on_the_results": {"caution": ["The defect overlaps its images, so this value depends on the cell's size. In r²SCAN+rVV10 it moves by +0.18 eV from Γ to the zone's boundary. In r²SCAN+rVV10 and rev-vdW-DF2 a carrier spreads over the cell, unlike in HSE06. At the charge 0, r²SCAN+rVV10 has another shape or spin than HSE06, and rev-vdW-DF2 starts from that."]}}, "charge_with_the_Fermi_level_at_mid_gap": {"HSE06": "+1", "screened hybrid": "+1", "r²SCAN+rVV10": "+1", "rev-vdW-DF2": "+1"}, "charges_stable_within_the_gap": {"HSE06": [1, 0, -1], "screened hybrid": [1, 0, -1]}, "charge_transition_levels": [{"transition": "(+1/0)", "caution": "Some of these results are doubtful; see the notes after them.", "from_the_vacuum_eV": {"HSE06": -5.38, "screened hybrid": -5.45, "r²SCAN+rVV10": -5.57, "rev-vdW-DF2": -5.85, "r²SCAN+rVV10 with spin–orbit coupling": -5.56}, "above_the_valence_band_eV": {"HSE06": 2.06, "screened hybrid": 2.58, "r²SCAN+rVV10": 1.55, "rev-vdW-DF2": 1.09, "r²SCAN+rVV10 with spin–orbit coupling": 1.55}, "below_the_conduction_band_eV": {"HSE06": 0.47, "screened hybrid": 1.01, "r²SCAN+rVV10": 0.41, "rev-vdW-DF2": 0.39, "r²SCAN+rVV10 with spin–orbit coupling": 0.41}, "notes_on_the_results": {"caution": ["The defect overlaps its images, so this value depends on the cell's size. In r²SCAN+rVV10 it moves by +0.17 eV from Γ to the zone's boundary. In r²SCAN+rVV10, rev-vdW-DF2 and r²SCAN+rVV10 with spin–orbit coupling a carrier spreads over the cell, unlike in HSE06. At the charge 0, r²SCAN+rVV10 has another shape or spin than HSE06, and rev-vdW-DF2 starts from that."]}}, {"transition": "(0/-1)", "caution": "Some of these results are doubtful; see the notes after them.", "from_the_vacuum_eV": {"HSE06": -5.03, "screened hybrid": -5.05, "r²SCAN+rVV10": -4.9, "r²SCAN+rVV10 with spin–orbit coupling": -4.9}, "above_the_valence_band_eV": {"HSE06": 2.41, "screened hybrid": 2.97, "r²SCAN+rVV10": 2.21, "r²SCAN+rVV10 with spin–orbit coupling": 2.21}, "below_the_conduction_band_eV": {"HSE06": 0.11, "screened hybrid": 0.61, "r²SCAN+rVV10": -0.26, "r²SCAN+rVV10 with spin–orbit coupling": -0.26}, "notes_on_the_results": {"caution": ["In r²SCAN+rVV10 and r²SCAN+rVV10 with spin–orbit coupling a carrier spreads over the cell, unlike in HSE06. At the charge 0, r²SCAN+rVV10 has another shape or spin than HSE06, and rev-vdW-DF2 starts from that."]}}], "agreement_of_the_methods": "HSE06, r²SCAN+rVV10 and rev-vdW-DF2 agree on the sign of the formation energy from the elements, and span 0.49 eV, or 22% of the largest. HSE06, screened hybrid, r²SCAN+rVV10 and rev-vdW-DF2 agree on its charge at mid-gap. From the vacuum, the 4 functionals' (+1/0) levels span 0.47 eV, or 19% of HSE06's gap. From the vacuum, the 3 functionals' (0/-1) levels span 0.15 eV, or 6% of HSE06's gap.", "states": [{"charge": 1, "method": "HSE06", "net_spin_μB": 0, "structure": "One F lies 0.61 Å inwards from a site of S, with 3 Sn at 2.35, 2.38 and 2.41 Å.", "Bader_charges_e": ["F -0.82"], "one_electron_levels_in_the_gap_eV": {"HSE06": [], "r²SCAN+rVV10 with spin–orbit coupling": []}, "charge_correction_eV": 0.6, "nearest_atoms": ["F 0.00 0.00 0.71", "Sn 1.86 1.08 -0.24", "Sn -0.02 -2.18 -0.25", "Sn -1.91 1.09 -0.26", "S 1.80 -1.06 -1.59", "S -0.02 2.10 -1.59", "S -1.84 -1.05 -1.58", "S -1.78 -3.08 1.33", "S 1.76 3.06 1.33", "S -3.57 0.02 1.33", "S 3.53 0.01 1.33", "S -1.82 3.06 1.32", "S 1.74 -3.09 1.33"]}, {"charge": 0, "method": "HSE06", "net_spin_μB": 1, "structure": "One F lies 0.53 Å inwards and 0.43 Å sideways from a site of S, with 2 Sn at 2.23 Å. From it, that site's other neighbours are 1 Sn at 2.79 Å.", "largest_moments_μB": ["Sn 0.27", "S 0.12", "S 0.12", "S 0.12", "S 0.12"], "Bader_charges_e": ["F -0.81"], "one_electron_levels_in_the_gap_eV": {"HSE06": ["1.81: up, filled, 63% on S, 34% on Sn"], "r²SCAN+rVV10 with spin–orbit coupling": []}, "nearest_atoms": ["F 0.00 0.00 0.83", "Sn -0.34 -1.94 -0.21", "Sn 1.51 1.26 -0.21", "Sn -2.29 1.32 -0.05", "S 1.49 -0.86 -1.62", "S 1.44 -2.90 1.31", "S 3.23 0.20 1.31", "S -0.33 2.34 -1.50", "S -2.19 -0.88 -1.50", "S 1.44 3.26 1.38", "S -2.11 -2.88 1.38", "S -2.21 3.48 1.49", "S -4.12 0.18 1.49", "Sn 3.31 -1.91 -0.13"], "next_states_found": [{"higher_by_eV": {"HSE06": 0.02}, "net_spin_μB": 1, "structure": "One F lies 0.60 Å inwards from a site of S, with 3 Sn at 2.36, 2.38 and 2.40 Å."}]}, {"charge": -1, "method": "HSE06", "net_spin_μB": 0, "structure": "One F lies 0.53 Å inwards and 0.67 Å sideways from a site of S, with 2 Sn at 2.21 Å. From it, that site's other neighbours are 1 Sn at 2.77 Å. The sheet bends by 0.3 Å across the cell.", "Bader_charges_e": ["F -0.81"], "one_electron_levels_in_the_gap_eV": {"HSE06": ["0.19: filled, 93% on S, 7% on Sn", "1.43: filled, 64% on S, 32% on Sn"], "r²SCAN+rVV10 with spin–orbit coupling": ["0.17 (×2): filled", "1.46 (×2): filled"]}, "charge_correction_eV": 0.6, "nearest_atoms": ["F 0.00 0.00 0.90", "Sn 1.86 0.43 -0.22", "Sn -1.85 0.43 -0.23", "Sn 0.00 -2.76 0.58", "S 0.00 1.47 -1.67", "S -1.80 2.49 1.25", "S 1.80 2.49 1.26", "S 1.85 -1.74 -1.36", "S -1.85 -1.74 -1.37", "S 3.58 -0.57 1.44", "S -3.58 -0.57 1.43", "Sn 0.00 3.57 -0.21"]}], "lowest_neutral_shapes_of_the_search": [{"method": "r²SCAN+rVV10, roughly, in the small cell", "above_the_lowest_eV": 0.0, "net_spin_μB": 1, "structure": "One F lies 0.54 Å inwards and 0.46 Å sideways from a site of S, with 2 Sn at 2.22 Å. From it, that site's other neighbours are 1 Sn at 2.77 Å."}, {"method": "r²SCAN+rVV10, roughly, in the small cell", "above_the_lowest_eV": 1.78, "net_spin_μB": 1, "structure": "One Sn lies 1.88 Å along the normal and 0.45 Å sideways from a site of Sn, with 3 S at 2.59, 2.62 and 2.75 Å. From it, that site's other neighbours are 2 S at 3.87 and 4.18 Å. One F lies 0.35 Å inwards and 0.78 Å sideways from a site of S, with 2 Sn at 2.13 and 2.31 Å. Around a taken site of Sn, S–S has closed from 3.66 to 2.87 Å. Those two sites are 2.57 Å apart."}], "run_times": ["r²SCAN+rVV10 single point in our DFT code (36 atoms): 12 s on 4 vCPUs (AMD EPYC).", "r²SCAN+rVV10 rough relaxations of the search, up to eight in turn, in our DFT code, 15 runs (36 atoms): 52 to 931 s each on 4 vCPUs (AMD EPYC, Intel Xeon).", "relaxations with a learned potential, and not DFT (36 atoms): 6 s on one shared H100.", "relaxations with the learned potential PET-MAD, and not DFT (36 atoms): 65 s on 16 vCPUs (Intel Xeon).", "r²SCAN+rVV10 single point in our DFT code, 5 runs (108 atoms): 35 to 137 s each on 16 vCPUs (AMD EPYC).", "r²SCAN+rVV10 relaxation in our DFT code, 10 runs (108 atoms): 142 to 379 s each on 16 vCPUs (AMD EPYC, Intel Xeon).", "HSE06 single point in our DFT code (108 atoms): 15 s on one H200.", "HSE06 relaxation in our DFT code, 5 runs (108 atoms): 17 to 25 s each on one H200.", "HSE06 relaxation in our DFT code (108 atoms): 16 s on one H100.", "HSE06 search for a lower electronic state in our DFT code (108 atoms): 42 s on one H100.", "r²SCAN+rVV10 search for a lower electronic state in our DFT code, 3 runs (108 atoms): 153 to 201 s each on 16 vCPUs (AMD EPYC, Intel Xeon).", "screened hybrid single point in our DFT code (108 atoms): 28 s on one H200.", "screened hybrid single point with a search for a lower electronic state in our DFT code, 3 runs (108 atoms): 44 to 106 s each on one H200.", "rev-vdW-DF2 single point in our DFT code (108 atoms): 37 s on 16 vCPUs (AMD EPYC).", "rev-vdW-DF2 relaxation with a search for a lower electronic state in our DFT code, 3 runs (108 atoms): 118 to 253 s each on 16 vCPUs (AMD EPYC).", "r²SCAN+rVV10 spin–orbit single point in our DFT code (108 atoms): 14 s on one H200.", "r²SCAN+rVV10 spin–orbit single point with a search for a lower electronic state in our DFT code, 3 runs (108 atoms): 13 to 27 s each on one H200.", "HSE06 search for a lower electronic state in our DFT code, 2 runs (108 atoms): 35 to 36 s each on one H200.", "HSE06 search for a lower electronic state in our DFT code (108 atoms): 1,058 s on 16 vCPUs (AMD EPYC)."]}